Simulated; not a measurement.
{"property": "adsorption energy", "adsorbate": "Hf(NEtMe)4", "adsorbate_name": "tetrakis(ethylmethylamido)hafnium", "adsorbate_formula": "C12H32HfN4", "surface": "bare α-MoO₃(010)", "series": ["Adsorption of compounds of Hf on bare α-MoO₃(010), changing the ligands", "Adsorption of Hf(NEtMe)4 on bare oxides, changing the oxide"], "definition": "The energy of the slab with one adsorbate, less those of the relaxed clean slab and the free adsorbate, so that a negative one means binding. It has no zero-point, thermal or spin–orbit term.", "method": "Plane-wave PAW DFT, with a dipole correction and Gaussian smearing of 0.01 eV, extrapolated to none. r²SCAN+rVV10 relaxed the slabs at a cutoff of 570 eV with a shifted 2×2 mesh. rev-vdW-DF2, RPBE-D3 and HSE06-D3 are self-consistent single points on those structures, at 510 eV. D3 is the dftd3 library's, with zero damping for RPBE and Becke–Johnson damping for HSE06. The free adsorbate is in a box, at Γ, relaxed from a conformer that the learned potential OrbMol chose. The DFT code's cutoffs are the middle of a smooth edge, and its single points have its search for lower electronic states. Its runs with the adsorbate are spin-polarised, with a free moment. This state may have a partly filled band, so it and the clean slab also had single points with a shifted 4×4 mesh. Those move its energy in r²SCAN+rVV10 only by 0.01 eV (1% of the first value), and the first mesh's values are kept.", "slab": "The slab was cut from the bulk crystal, with one double layer of octahedra, of which the lower Mo and two in three of their O are held. Its cell has 54 O and 18 Mo, and one adsorbate on one side, which is 0.77 per nm².", "search": "The learned potential PET-MAD with D3 and another learned potential proposed poses from 240 starts and 48 further moves. DFT took a few steps in 10 trials, and went on to relax 4. The search was for the whole molecule, and didn't look for its reactions, whose products may lie much lower. Starts were put in contact, so a barrier may lie between the gas and a structure here.", "known_errors": "Against 25 measured energies of small molecules on bare MgO, TiO₂ and ZnO, r²SCAN+rVV10 passed our check. It missed them by 0.12 eV on average (20% of their mean), always binding too strongly, and changes between like cases by 0.08 eV (23%). The other methods' errors in the energies were 9% in rev-vdW-DF2, 17% in RPBE-D3, 24% in HSE06-D3 and 19% in ωB97M-V. None of those adsorbates had Hf, so this case counts as unchecked. In 76 adsorptions of molecules on silicon and, less often, its oxide and nitride, mostly weak ones, the mean differences from our values corrected to CCSD(T) were 8% (0.05 eV) for r²SCAN+rVV10, 10% for rev-vdW-DF2, 12% for ωB97M-V, 15% for RPBE-D3 and 17% for HSE06-D3. In 70 random cases, two searches that were at least as thorough as this one differed by over 0.05 eV in five (by up to 1.2 eV, or about 50%), and in a sixth only one of them found a minimum with the molecule whole. So a lower structure is missed in a few per cent or more. In 25 cases, 1.3 to 2 times the area moved the energy by 0.02 eV on average (1%), and 0.19 at most. In 27 cases on nine crystalline faces, a slab half as thick again moved it by 0.01 eV on average (1%) and 0.08 at most, but on rutile TiO₂(110) the thickness moved it by up to 0.3 eV (12%).", "notes": ["The face's indices are those of the setting Pbnm. The slab is one sheet, which is too thin for a step that removes Mo."], "doubts": ["Some of these results are doubtful; see the notes after them."], "adsorption_energy_eV": {"r²SCAN+rVV10": -1.81, "rev-vdW-DF2": -1.59, "RPBE-D3": -1.5, "HSE06-D3": -1.36}, "agreement": "The 4 functionals agree on the sign. They span 0.45 eV, or 25% of r²SCAN+rVV10's value.", "log10_of_the_desorption_rate_per_s": {"about": "Only an estimate, which takes the binding energy for the barrier. Its prefactor of 1e16 per second is assumed, and could be off by two or three powers of ten. Each 0.1 eV of error in the energy is about another, and r²SCAN+rVV10 mostly binds too strongly, so the true rate is probably higher, and may lie outside the range. A reaction may come first.", "150 °C": {"r²SCAN+rVV10": -6, "range_over_the_functionals": [-6, 0]}, "300 °C": {"r²SCAN+rVV10": 0, "range_over_the_functionals": [0, 4]}}, "in_r²SCAN+rVV10": {"geometry": {"about": "A bond here is a distance within 0.4 Å of the sum of two covalent radii, or 0.3 Å with H.", "binding": "Its Hf is bonded to 1 O of the surface.", "bonds_to_the_surface": {"adsorbate Hf (which had bonds to 4 N) to surface O (which had bonds to 1 Mo)": {"ang": [2.25], "bond_index_ICOBI": [0.38]}}, "height_of_its_lowest_C_over_the_outermost_O_ang": 1.57, "its_most_changed_bonds_free_and_adsorbed_ang": {"Hf–N": [[2.047, 2.161], [2.05, 2.12], [2.038, 2.019], [2.032, 2.025]], "C–H": [[1.103, 1.089], [1.104, 1.095], [1.103, 1.095], [1.102, 1.094]], "C–N": [[1.451, 1.463], [1.451, 1.442], [1.448, 1.455], [1.452, 1.448]]}, "largest_move_in_the_slab_but_for_H_ang": {"O": 0.14}, "shortest_distance_to_its_periodic_images_ang": 3.21}, "parts_of_the_energy_eV": {"straining_the_slab": 0.4, "straining_the_adsorbate": 1.55, "between_its_periodic_images_without_the_slab": -0.05, "joining_the_two_in_those_shapes": -3.71}, "rVV10's_term_within_the_whole_eV": -0.86, "bader_charges_e": {"net_on_the_adsorbate's_atoms": 1.0, "at_its_closest_bonds_before_and_after": {"adsorbate Hf (which had bonds to 4 N)": [2.41, 2.46], "surface O (which had bonds to 1 Mo)": [-0.7, -0.98]}}, "dipole_of_the_free_adsorbate_debye": 0.35, "shift_of_the_vacuum_level_on_adsorption_eV": -2.23, "moments_muB": {"free_adsorbate": 0.0, "clean_slab": 0.0, "slab_with_the_adsorbate": 0.0, "of_which_on_the_adsorbate_by_hirshfeld": -0.96, "largest_on_an_atom_of_the_slab": {"Mo": 0.15}}, "other_relaxed_structures": [{"binding": "Its Hf is bonded to 1 O of the surface.", "closest_bonds": ["adsorbate Hf (which had bonds to 4 N) to surface O (which had bonds to 1 Mo), 2.25 Å"], "moment_muB": 2.0, "energy_from_the_same_zero_eV": -1.77}, {"binding": "No atom of it is within bonding distance of the surface, and it has no ordinary hydrogen bond.", "energy_from_the_same_zero_eV": -1.28}], "structure": {"about": "In Å, from the slab's nearest atom, with z along the outward normal.", "cell_ang": [[11.036, 0.0, 0.0], [0.0, 11.71, 0.0], [0.0, 0.0, 30.0]], "adsorbate": ["Hf 0.07 -0.22 2.24", "C 2.57 -3.21 3.28", "C 1.81 -2.63 2.10", "N 0.44 -2.19 2.40", "C -0.41 -3.28 2.84", "H 2.60 -2.51 4.12", "H 2.12 -4.14 3.63", "H 3.60 -3.44 2.98", "H 1.76 -3.38 1.30", "H 2.37 -1.78 1.67", "H -1.46 -3.00 2.79", "H -0.29 -4.15 2.19", "H -0.19 -3.60 3.87", "C 1.84 3.43 2.32", "C 2.03 2.17 1.47", "N 1.73 0.94 2.18", "C 2.83 0.51 3.02", "H 2.47 3.40 3.22", "H 0.80 3.55 2.63", "H 2.12 4.32 1.75", "H 1.39 2.24 0.59", "H 3.06 2.13 1.11", "H 3.71 0.23 2.42", "H 2.54 -0.36 3.62", "H 3.13 1.29 3.73", "C -3.51 -1.08 2.81", "C -3.17 0.40 2.73", "N -1.86 0.67 2.19", "C -1.76 2.00 1.63", "H -2.88 -1.60 3.53", "H -3.40 -1.55 1.83", "H -4.55 -1.21 3.13", "H -3.92 0.91 2.12", "H -3.24 0.86 3.73", "H -0.73 2.27 1.38", "H -2.15 2.77 2.30", "H -2.35 2.07 0.70", "C -0.94 2.34 5.37", "C 0.21 1.41 5.01", "N -0.19 0.18 4.35", "C -0.96 -0.68 5.21", "H -0.55 3.25 5.82", "H -1.63 1.88 6.09", "H -1.51 2.61 4.48", "H 0.76 1.14 5.92", "H 0.90 1.93 4.35", "H -1.97 -0.29 5.39", "H -0.47 -0.76 6.20", "H -1.05 -1.68 4.79"], "nearest_atoms_of_the_slab": ["O 0.00 0.00 0.00", "O -0.03 -3.89 -0.14", "O -3.71 0.03 -0.10", "O 3.78 4.07 -0.10", "O -0.04 4.09 -0.10", "O -3.69 3.97 -0.09", "O 3.73 -3.84 -0.11", "O 3.74 0.03 -0.09", "O 0.02 1.96 -1.85", "O -3.66 1.96 -1.95", "O -3.65 -3.82 -0.09", "O 3.67 1.99 -1.91", "O 1.84 3.87 -2.29", "Mo 0.01 4.18 -1.78", "Mo 0.01 0.21 -1.73", "Mo -3.67 0.18 -1.77", "Mo -3.67 4.10 -1.76", "Mo 3.70 0.23 -1.75", "O -1.81 3.88 -2.31", "Mo 0.01 -3.67 -1.79", "Mo 3.70 4.16 -1.77", "Mo 3.70 -3.67 -1.78", "O 1.85 -3.92 -2.32", "O 1.84 -0.02 -2.28", "O -1.80 -0.02 -2.28", "O -3.66 -1.93 -1.98", "O 3.68 -1.91 -1.98"]}}, "orbital_levels_from_the_vacuum_eV": {"about": "A thin slab's edges differ from a thick crystal's, and may be those of either face. An empty level within 1.2 eV of the vacuum is left out.", "r²SCAN+rVV10": {"clean_slab_over_the_whole_zone": {"highest_filled": -8.9, "lowest_empty": -6.58}, "free_adsorbate": {"highest_filled": -4.68}, "clean_slab_on_the_mesh": {"highest_filled": -9.01, "lowest_empty": -6.4}, "with_the_adsorbate_on_the_mesh": {"highest_filled": -4.45, "lowest_empty": -4.24, "shares_of_those_on_the_adsorbate": [0.92, 0.01]}}, "HSE06": {"clean_slab_over_the_whole_zone": {"highest_filled": -9.62, "lowest_empty": -6.35}, "free_adsorbate": {"highest_filled": -5.32}, "clean_slab_on_the_mesh": {"highest_filled": -9.74, "lowest_empty": -6.15}, "with_the_adsorbate_on_the_mesh": {"highest_filled": -4.67, "lowest_empty": -4.09, "shares_of_those_on_the_adsorbate": [0.01, 0.0]}}}, "notes_on_the_results": {"doubts": ["In HSE06, the DFT code gave the warning gap_may_close for the slab with the adsorbate.", "With the adsorbate the slab has little or no gap in r²SCAN+rVV10, so the energy may depend more than usual on the cell, the mesh and the functional."]}, "runs_below": "They are those on the slab with its adsorbate, and any that ran out of memory. The references' had like inputs, and are left out with their warnings. The first steps were stopped after six on purpose, which the DFT code can call a failure.", "run_times": ["relaxations with a learned potential, and not DFT (121 atoms): 60 s on one shared H100.", "search for poses with the learned potential PET-MAD-S 1.6.0 and D3 (121 atoms): 1,801 s on 16 vCPUs (Intel Xeon).", "r²SCAN+rVV10 first steps from several poses in the DFT code, 3 runs (121 atoms): 674 to 1,065 s each on 8 vCPUs (AMD EPYC, Intel Xeon).", "r²SCAN+rVV10 relaxation, 4 runs (121 atoms): 581 to 865 s each on 8 vCPUs (AMD EPYC, Intel Xeon).", "r²SCAN+rVV10 single point, 6 runs (121 atoms): 292 to 898 s each on 16 vCPUs (AMD EPYC, Intel Xeon).", "run in the DFT code that needed more memory, 5 runs: 180 to 2,767 s each on 8 vCPUs (AMD EPYC, Intel Xeon).", "r²SCAN+rVV10 relaxation, 3 runs (121 atoms): 790 to 1,136 s each on 16 vCPUs (AMD EPYC).", "rev-vdW-DF2 and RPBE single points (121 atoms): 481 s on 16 vCPUs (AMD EPYC).", "run in the DFT code that needed more memory: 1,245 s on 16 vCPUs (AMD EPYC).", "HSE06 single point (121 atoms): 3,912 s on 32 vCPUs (Intel Xeon).", "r²SCAN+rVV10 single point (121 atoms): 496 s on 32 vCPUs (AMD EPYC)."]}